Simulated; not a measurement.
{"formula": "Ca2Si", "space_group": "Pnma", "property": "shifts of the vibrations at Γ with pressure", "method": {"name": "harmonic modes at Γ, from force constants by perturbation theory in r²SCAN, in cells with 2% less and more volume, with the shape and atoms relaxed", "program": "The DFT code, with our own scripts for the modes and their slopes", "known_error": "In our tests on 14 insulators without moments, half of 62 measured slopes, all under 10 cm⁻¹ per GPa, were met within 0.4, and nine in ten within 1.1."}, "notes": ["A Grüneisen parameter is −d ln ν/d ln V, and a slope is that times the frequency over the bulk modulus, both at zero pressure and 0 K.", "In our tests, two codes' Grüneisen parameters differed by up to 0.15 for lines above 170 cm⁻¹, and mostly by up to 0.4 for those from 90 to 150, and none under 90 was compared. For a line near 90 cm⁻¹ that pressure softens fast, they were −5.9 and −4.4.", "Polar modes are taken at their transverse frequencies."], "values": {"highest_mode_slope_cm-1_per_GPa": 8.1, "highest_mode_gruneisen_parameter": 1.14, "least_gruneisen_parameter_of_modes_from_50_cm-1": -0.1, "modes": [{"frequency_cm-1": 94, "symmetry": "Au", "allowed_in": "neither Raman nor infrared", "gruneisen_parameter": 1.9, "slope_cm-1_per_GPa": 4.6, "kinetic_energy_and_motion": "Ca 70%, Si 30%"}, {"frequency_cm-1": 94, "symmetry": "B1u", "allowed_in": "infrared", "gruneisen_parameter": 1.9, "slope_cm-1_per_GPa": 4.7, "kinetic_energy_and_motion": "Ca 84%, Si 16%"}, {"frequency_cm-1": 105, "symmetry": "B3u", "allowed_in": "infrared", "gruneisen_parameter": 2.3, "slope_cm-1_per_GPa": 6.3, "kinetic_energy_and_motion": "Ca 90%"}, {"frequency_cm-1": 107, "symmetry": "B1g", "allowed_in": "Raman", "gruneisen_parameter": 1.9, "slope_cm-1_per_GPa": 5.3, "kinetic_energy_and_motion": "Ca 92%"}, {"frequency_cm-1": 107, "symmetry": "Ag", "allowed_in": "Raman", "gruneisen_parameter": 1.6, "slope_cm-1_per_GPa": 4.5, "kinetic_energy_and_motion": "Ca 84%, Si 16%"}, {"frequency_cm-1": 117, "symmetry": "Ag", "allowed_in": "Raman", "gruneisen_parameter": -0.1, "slope_cm-1_per_GPa": -0.3, "kinetic_energy_and_motion": "Ca 96%"}, {"frequency_cm-1": 129, "symmetry": "B2g", "allowed_in": "Raman", "gruneisen_parameter": 1.7, "slope_cm-1_per_GPa": 5.9, "kinetic_energy_and_motion": "Ca 99%"}, {"frequency_cm-1": 131, "symmetry": "B3g", "allowed_in": "Raman", "gruneisen_parameter": 0.9, "slope_cm-1_per_GPa": 3.2, "kinetic_energy_and_motion": "Ca 86%"}, {"frequency_cm-1": 139, "symmetry": "Au", "allowed_in": "neither Raman nor infrared", "gruneisen_parameter": 1.4, "slope_cm-1_per_GPa": 5.2, "kinetic_energy_and_motion": "Ca 84%, Si 16%"}, {"frequency_cm-1": 147, "symmetry": "Ag", "allowed_in": "Raman", "gruneisen_parameter": 1.0, "slope_cm-1_per_GPa": 3.8, "kinetic_energy_and_motion": "Ca 82%, Si 18%"}, {"frequency_cm-1": 152, "symmetry": "B3g", "allowed_in": "Raman", "gruneisen_parameter": 1.2, "slope_cm-1_per_GPa": 4.7, "kinetic_energy_and_motion": "Ca 64%, Si 36%"}, {"frequency_cm-1": 157, "symmetry": "B3u", "allowed_in": "infrared", "gruneisen_parameter": 1.4, "slope_cm-1_per_GPa": 5.8, "kinetic_energy_and_motion": "Ca 91%"}, {"frequency_cm-1": 157, "symmetry": "B2u", "allowed_in": "infrared", "gruneisen_parameter": 2.1, "slope_cm-1_per_GPa": 8.7, "kinetic_energy_and_motion": "Ca 75%, Si 25%; stretches Ca–Si"}, {"frequency_cm-1": 161, "symmetry": "B2g", "allowed_in": "Raman", "gruneisen_parameter": 0.9, "slope_cm-1_per_GPa": 3.7, "kinetic_energy_and_motion": "Ca 95%"}, {"frequency_cm-1": 168, "symmetry": "B2g", "allowed_in": "Raman", "gruneisen_parameter": 0.5, "slope_cm-1_per_GPa": 2.3, "kinetic_energy_and_motion": "Ca 93%"}, {"frequency_cm-1": 174, "symmetry": "B1u", "allowed_in": "infrared", "gruneisen_parameter": 1.0, "slope_cm-1_per_GPa": 4.5, "kinetic_energy_and_motion": "Ca 74%, Si 26%"}, {"frequency_cm-1": 178, "symmetry": "B1g", "allowed_in": "Raman", "gruneisen_parameter": 0.49, "slope_cm-1_per_GPa": 2.3, "kinetic_energy_and_motion": "Ca 50%, Si 50%"}, {"frequency_cm-1": 192, "symmetry": "B3u", "allowed_in": "infrared", "gruneisen_parameter": 0.83, "slope_cm-1_per_GPa": 4.2, "kinetic_energy_and_motion": "Si 57%, Ca 43%; stretches Ca–Si"}, {"frequency_cm-1": 193, "symmetry": "Ag", "allowed_in": "Raman", "gruneisen_parameter": 0.49, "slope_cm-1_per_GPa": 2.5, "kinetic_energy_and_motion": "Si 70%, Ca 30%"}, {"frequency_cm-1": 199, "symmetry": "B1u", "allowed_in": "infrared", "gruneisen_parameter": 1.13, "slope_cm-1_per_GPa": 5.9, "kinetic_energy_and_motion": "Si 74%, Ca 26%; stretches Ca–Si"}, {"frequency_cm-1": 204, "symmetry": "Ag", "allowed_in": "Raman", "gruneisen_parameter": 1.25, "slope_cm-1_per_GPa": 6.7, "kinetic_energy_and_motion": "Ca 75%, Si 25%; stretches Ca–Si"}, {"frequency_cm-1": 205, "symmetry": "B3u", "allowed_in": "infrared", "gruneisen_parameter": 1.24, "slope_cm-1_per_GPa": 6.7, "kinetic_energy_and_motion": "Ca 89%"}, {"frequency_cm-1": 213, "symmetry": "B2g", "allowed_in": "Raman", "gruneisen_parameter": 1.04, "slope_cm-1_per_GPa": 5.8, "kinetic_energy_and_motion": "Ca 60%, Si 40%"}, {"frequency_cm-1": 215, "symmetry": "B1u", "allowed_in": "infrared", "gruneisen_parameter": 0.96, "slope_cm-1_per_GPa": 5.4, "kinetic_energy_and_motion": "Ca 99%"}, {"frequency_cm-1": 224, "symmetry": "B2g", "allowed_in": "Raman", "gruneisen_parameter": 1.02, "slope_cm-1_per_GPa": 6.0, "kinetic_energy_and_motion": "Si 72%, Ca 28%; stretches Ca–Si"}, {"frequency_cm-1": 238, "symmetry": "Au", "allowed_in": "neither Raman nor infrared", "gruneisen_parameter": 1.66, "slope_cm-1_per_GPa": 10.3, "kinetic_energy_and_motion": "Si 54%, Ca 46%; stretches Ca–Si"}, {"frequency_cm-1": 239, "symmetry": "B2u", "allowed_in": "infrared", "gruneisen_parameter": 1.48, "slope_cm-1_per_GPa": 9.2, "kinetic_energy_and_motion": "Ca 51%, Si 49%; stretches Ca–Si"}, {"frequency_cm-1": 243, "symmetry": "B3g", "allowed_in": "Raman", "gruneisen_parameter": 1.6, "slope_cm-1_per_GPa": 10.2, "kinetic_energy_and_motion": "Si 50%, Ca 50%; stretches Ca–Si"}, {"frequency_cm-1": 246, "symmetry": "B1g", "allowed_in": "Raman", "gruneisen_parameter": 1.73, "slope_cm-1_per_GPa": 11.1, "kinetic_energy_and_motion": "Ca 58%, Si 42%; stretches Ca–Si"}, {"frequency_cm-1": 253, "symmetry": "B1u", "allowed_in": "infrared", "gruneisen_parameter": 1.57, "slope_cm-1_per_GPa": 10.4, "kinetic_energy_and_motion": "Si 57%, Ca 43%; stretches Ca–Si"}, {"frequency_cm-1": 256, "symmetry": "Ag", "allowed_in": "Raman", "gruneisen_parameter": 1.62, "slope_cm-1_per_GPa": 10.9, "kinetic_energy_and_motion": "Si 66%, Ca 34%; stretches Ca–Si"}, {"frequency_cm-1": 266, "symmetry": "B3u", "allowed_in": "infrared", "gruneisen_parameter": 1.07, "slope_cm-1_per_GPa": 7.5, "kinetic_energy_and_motion": "Si 86%; stretches Ca–Si"}, {"frequency_cm-1": 270, "symmetry": "B2g", "allowed_in": "Raman", "gruneisen_parameter": 1.14, "slope_cm-1_per_GPa": 8.1, "kinetic_energy_and_motion": "Si 75%, Ca 25%; stretches Ca–Si"}], "bulk_modulus_GPa": 38, "percent_change_of_axes_for_1_percent_of_volume": {"a": 0.49, "b": 0.23, "c": 0.27}}, "structure": {"cell": {"a": 7.619, "b": 4.815, "c": 9.007}, "sites": [["Ca", "4c", 0.0194, 0.25, 0.1776], ["Ca", "4c", 0.1537, 0.25, 0.5751], ["Si", "4c", 0.2534, 0.25, 0.8958]], "relaxed_in": "r²SCAN", "starting_structure": "a calculated one from the Materials Project"}, "ground_state": {"method": "r²SCAN", "program": "dft", "energy_above_hull_meV_per_atom": 0, "magnetic_order": "none"}, "notes_on_the_results": {"notes": ["A separate calculation of its harmonic spectrum, by frozen waves, found no imaginary mode at its own wavevectors.", "The remaining notes are on the crystal's structure and ground state.", "At its size, the gap in r²SCAN is typically 20 to 40% too narrow, by our tests, and can be under half the real one."]}, "run_times": {"this_property": ["r²SCAN relaxation in a fixed cell, 8 runs (12 atoms, 120 k-points): from 7 s (1 step) to 11 s (3 steps) on 16 vCPUs (AMD EPYC), summing to 70 s.", "r²SCAN DFPT Γ-point phonons with their ground state, 3 runs (12 atoms, 120 k-points): 34 to 49 s each on 16 vCPUs (Intel Xeon), summing to 2.0 min.", "Together these used 50 vCPU-minutes."]}}